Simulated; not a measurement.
{"series": "H that takes the H off one passivated site (at H131, a dangling bond on N, backed by two Si) in a stack of nitrided SiO₂ on strained Si₀.₇₅Ge₀.₂₅(110), by that H", "what_changes": "that H", "about": "These values are gathered from the members' own records, and the series may have further members that aren't given here. A pair of members is compared in the methods that have both. The methods disagree on it if two put it in opposite orders, each by more than any stated margin, and it's otherwise too close to tell if one is within that margin. Signs are counted likewise. A percentage is null where the mean size is within the margin. Agreement between methods doesn't show that they're right.", "quantities": [{"quantity": "the barrier from the start, in eV", "methods_and_checks": ["Plane-wave PAW DFT, with waves that fade out about a cutoff of 510 eV and end at 561, the one k-point (¼, ¼, ¼) and 0.01 eV of Gaussian smearing. A learned potential proposed each route, and r²SCAN and HSE06 each relaxed its ends and its elastic band, unless a member's note says otherwise. The other hybrids are single points on HSE06's path, and the other functionals on r²SCAN's. Each member has its own lowest route, so the partner atoms can differ, as well as what the series changes. A route has a start and an end. Each is this route's own local minimum, with the reactants or the products side by side, and their lowest form can lie well under it. A site alone was relaxed once from the clean stack's structure, with no search for lower forms. Against 10 measured activation energies of H₂'s reaction with dangling bonds and of the H's loss, with zero-point terms, HSE06 was 0.35 eV off on average (16% of their size). That missed our marks, but beat predicting no change between like cases. The others' mean misses were: HISS 0.36 eV (17%), r²SCAN 0.39 eV (18%). At the Si and Ge of a channel, its barriers counted from H₂ in the gas were on average 0.33 eV too low (21%), and its energies to free an H atom 0.48 eV too high (18%). Some of the measured barriers count from H₂ dissolved in the oxide, which could move that first error by 0.1 eV (6%) either way. Those are all in Si, SiGe, SiC or SiO₂, and no other material's, passivant's or step's energy was checked."], "members": [{"member": "H in a bond of the channel, with the charge +1", "note": "The step is N–H + H in a bond of the channel → bare N + H₂, in a cell of charge +1. In HSE06 N130 doesn't end bare, but bonded to Si1 too. "}, {"member": "H in a bond of the channel, with the charge −1", "note": "The step is N–H + H in a bond of the channel → bare N + H₂, in a cell of charge −1. In HSE06 and r²SCAN H237 starts on Si4 alone, and not midway in a bond.", "HSE06": 1.28, "HISS": 1.38, "r²SCAN": 1.2}]}, {"quantity": "the reverse barrier, in eV", "methods_and_checks": ["Plane-wave PAW DFT, with waves that fade out about a cutoff of 510 eV and end at 561, the one k-point (¼, ¼, ¼) and 0.01 eV of Gaussian smearing. A learned potential proposed each route, and r²SCAN and HSE06 each relaxed its ends and its elastic band, unless a member's note says otherwise. The other hybrids are single points on HSE06's path, and the other functionals on r²SCAN's. Each member has its own lowest route, so the partner atoms can differ, as well as what the series changes. A route has a start and an end. Each is this route's own local minimum, with the reactants or the products side by side, and their lowest form can lie well under it. A site alone was relaxed once from the clean stack's structure, with no search for lower forms. Against 10 measured activation energies of H₂'s reaction with dangling bonds and of the H's loss, with zero-point terms, HSE06 was 0.35 eV off on average (16% of their size). That missed our marks, but beat predicting no change between like cases. The others' mean misses were: HISS 0.36 eV (17%), r²SCAN 0.39 eV (18%). At the Si and Ge of a channel, its barriers counted from H₂ in the gas were on average 0.33 eV too low (21%), and its energies to free an H atom 0.48 eV too high (18%). Some of the measured barriers count from H₂ dissolved in the oxide, which could move that first error by 0.1 eV (6%) either way. Those are all in Si, SiGe, SiC or SiO₂, and no other material's, passivant's or step's energy was checked."], "members": [{"member": "H in a bond of the channel, with the charge +1", "note": "The step is N–H + H in a bond of the channel → bare N + H₂, in a cell of charge +1. In HSE06 N130 doesn't end bare, but bonded to Si1 too. "}, {"member": "H in a bond of the channel, with the charge −1", "note": "The step is N–H + H in a bond of the channel → bare N + H₂, in a cell of charge −1. In HSE06 and r²SCAN H237 starts on Si4 alone, and not midway in a bond.", "HSE06": 0.66, "HISS": 0.74, "r²SCAN": 0.7}]}, {"quantity": "the reaction energy, in eV", "methods_and_checks": ["Plane-wave PAW DFT, with waves that fade out about a cutoff of 510 eV and end at 561, the one k-point (¼, ¼, ¼) and 0.01 eV of Gaussian smearing. A learned potential proposed each route, and r²SCAN and HSE06 each relaxed its ends and its elastic band, unless a member's note says otherwise. The other hybrids are single points on HSE06's path, and the other functionals on r²SCAN's. Each member has its own lowest route, so the partner atoms can differ, as well as what the series changes. A route has a start and an end. Each is this route's own local minimum, with the reactants or the products side by side, and their lowest form can lie well under it. A site alone was relaxed once from the clean stack's structure, with no search for lower forms. Against 10 measured activation energies of H₂'s reaction with dangling bonds and of the H's loss, with zero-point terms, HSE06 was 0.35 eV off on average (16% of their size). That missed our marks, but beat predicting no change between like cases. The others' mean misses were: HISS 0.36 eV (17%), r²SCAN 0.39 eV (18%). At the Si and Ge of a channel, its barriers counted from H₂ in the gas were on average 0.33 eV too low (21%), and its energies to free an H atom 0.48 eV too high (18%). Some of the measured barriers count from H₂ dissolved in the oxide, which could move that first error by 0.1 eV (6%) either way. Those are all in Si, SiGe, SiC or SiO₂, and no other material's, passivant's or step's energy was checked."], "members": [{"member": "H in a bond of the channel, with the charge +1", "note": "The step is N–H + H in a bond of the channel → bare N + H₂, in a cell of charge +1. In HSE06 N130 doesn't end bare, but bonded to Si1 too. ", "HSE06": 0.59, "HISS": 0.7, "r²SCAN": 0.44}, {"member": "H in a bond of the channel, with the charge −1", "note": "The step is N–H + H in a bond of the channel → bare N + H₂, in a cell of charge −1. In HSE06 and r²SCAN H237 starts on Si4 alone, and not midway in a bond.", "HSE06": 0.62, "HISS": 0.63, "r²SCAN": 0.51}], "agreement": {"margin": 0.05, "all methods": {"on_each_member's_sign": {"agree": 2, "disagree": 0}, "on_each_pair's_order": {"agree": 0, "disagree": 1}}, "HISS against HSE06": {"on_each_member's_sign": {"agree": 2, "disagree": 0}, "on_each_pair's_order": {"agree": 0, "disagree": 0, "too_close_to_tell": 1}, "mean_difference": 0.06, "mean_absolute_difference_as_percent_of_the_mean_size": 9.9, "mean_absolute_difference_in_changes_between_members_as_percent_of_their_mean_size": null}, "r²SCAN against HSE06": {"on_each_member's_sign": {"agree": 2, "disagree": 0}, "on_each_pair's_order": {"agree": 0, "disagree": 0, "too_close_to_tell": 1}, "mean_difference": -0.13, "mean_absolute_difference_as_percent_of_the_mean_size": 21.5, "mean_absolute_difference_in_changes_between_members_as_percent_of_their_mean_size": null}}}]}